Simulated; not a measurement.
{"formula": "Ca3EuMn2O8", "space_group": "P4mm", "property": "Bader charges", "method": {"name": "r²SCAN+U (U = 1.7 eV on Mn), with Bader's analysis of the density", "program": "our DFT code", "known_error": "In our tests on over 100 crystals, our DFT code's and VASP's mean charges of an element differed by 0.01 e in the median, and by about 0.3 e at most, in perchlorates, where our DFT code's match a calculation with all the electrons."}, "notes": ["Sites are numbered by element in the order of the structure's list, and are given only where an element's atoms differ by 0.05 e or more.", "A Bader charge is not an oxidation state: in a salt it's usually smaller, and in an alloy it also counts how the atoms share the space.", "Our own script averages the atoms' charges, and gives any maximum of the density on a bond between two like atoms of a non-metal or metalloid to those atoms.", "Electrons between the atoms, as in an electride, count as an atom's unless the density has a maximum there.", "The remaining notes are on the crystal's structure and ground state.", "r²SCAN puts Eu's filled 4f levels too high, which narrows the gap of a compound of divalent Eu or closes it, and its volume can be 5% too small. It also binds trivalent Eu too weakly, by about 0.6 eV for each Eu atom beyond its usual error, in our test against measurement.", "r²SCAN+U can choose the wrong magnetic order, or give one to a crystal that really has none."], "caution": "The crystal's structure or ground state is in some doubt; see the notes after the results.", "values": {"mean_charges_e": {"Ca": 1.59, "Eu": 1.9, "Mn": 1.94, "O": -1.32}, "charges_of_unlike_sites_e": {"O1": -1.35, "O2": -1.38, "O3": -1.35, "O4": -1.36, "O5": -1.28, "O6": -1.28}, "mean_basin_volumes_Å3": {"Ca": 11.8, "Eu": 15.6, "Mn": 6.5, "O": 12.9}}, "structure": {"cell": {"a": 3.764, "c": 11.802}, "sites": [["Ca", "1a", 0, 0, 0], ["Ca", "1a", 0, 0, 0.2801], ["Ca", "1b", 0.5, 0.5, 0.49], ["Eu", "1b", 0.5, 0.5, 0.7822], ["Mn", "1a", 0, 0, 0.6322], ["Mn", "1b", 0.5, 0.5, 0.14], ["O", "1a", 0, 0, 0.4723], ["O", "1a", 0, 0, 0.803], ["O", "1b", 0.5, 0.5, 0.301], ["O", "1b", 0.5, 0.5, 0.9739], ["O", "2c", 0.5, 0, 0.1376], ["O", "2c", 0.5, 0, 0.638]], "relaxed_in": "r²SCAN+U (U = 1.7 eV on Mn)", "starting_structure": "a calculated one, made by putting other elements into a structure from the Materials Project or the Crystallography Open Database and relaxing it with the learned potential PET-OMat"}, "ground_state": {"method": "r²SCAN+U", "program": "our DFT code", "energy_above_hull_meV_per_atom": 15, "magnetic_order": "ferrimagnetic", "kind_of_order_is_decided_in_this_method": false}, "notes_on_the_results": {"notes": ["The remaining notes are on the crystal's structure and ground state.", "Its Eu has a moment of about 6 μB, which marks it as trivalent, or nearly so. The real trivalent ion has no moment in its ground state, since its orbital moment, which is left out here, cancels its spin. r²SCAN+U also puts its one empty majority-spin 4f level at or just above the Fermi level, which closes any real gap or makes it far too narrow.", "The magnetic order is undecided, since the lowest states are too close to rank with confidence.", "The crystal comes out as a metal with its U, which suits insulators: a U favours moments, and an order of charges or orbitals that would open a gap can be missed."]}, "run_times": {"this_property": ["Our DFT code, r²SCAN+U single point with Bader charges (14 atoms, 784 k-points, spin-polarised): 3.6 min on 16 vCPUs (Intel Xeon)."]}}